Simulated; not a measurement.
{"formula": "TiTaRh2", "space_group": "P4/mmm", "property": "magnetic ground state among collinear orders", "method": {"name": "r²SCAN", "program": "dft", "known_error": "On metals with no moment on V to Ni or in an f shell in our tests, it told rightly whether a magnet has a net moment or is an antiferromagnet in 4 of 7, gave moments to 7 of 18 that have no magnetic order, and made weak magnets' moments several times too large. Its competing phases and elements may have used any of our builds. Put on one zero, their energies agreed within 0.13 meV per atom in nine of ten, but about one magnetic run in fifty ended in another state."}, "notes": ["The moments are spins alone, and a site's is that within a sphere whose radius is about 0.4 of its atom's shortest bond.", "The values with spin–orbit coupling rest on a further run, with no atom moved and the spins started along c. All the others leave it out."], "caution": "Some of these results are doubtful; see the notes after them.", "values": {"magnetic_order": "antiferromagnetic", "kind_of_order_is_decided_in_this_method": true, "net_moment_μB_per_formula_unit": 0.0, "site_moments_μB": {"Ti": [0.35, -0.35]}, "with_spin_orbit": {"sizes_of_spin_moments_μB": {"Ti": 0.34}}, "without_it_on_the_same_k_points": {"sizes_of_spin_moments_μB": {"Ti": 0.34}}, "list_of_orders": [{"order": "the ground state's order (spins opposed in none of the Ti–Ti pairs at 3.65 Å and half at 4.08 Å)", "energy_meV_per_magnetic_atom": -7.3}, {"order": "spins opposed in all of the Ti–Ti pairs at 3.65 Å and none at 4.08 Å (0.2 μB on Ti)", "energy_meV_per_magnetic_atom": -3.3}, {"order": "spins opposed in all of the Ti–Ti pairs at 3.65 Å and half at 4.08 Å", "energy_meV_per_magnetic_atom": -3.2}, {"order": "parallel spins (0.2 μB on Ti)", "energy_meV_per_magnetic_atom": 0}]}, "structure": {"cell": {"a": 4.086, "c": 3.647}, "sites": [["Ti", "1a", 0, 0, 0], ["Ta", "1c", 0.5, 0.5, 0], ["Rh", "2e", 0, 0.5, 0.5]], "relaxed_in": "r²SCAN", "starting_structure": "a calculated one from the Alexandria database"}, "ground_state": {"method": "r²SCAN", "program": "dft", "energy_above_hull_meV_per_atom": 78}, "notes_on_the_results": {"notes": ["By their coarse meshes of k-points, the list's energies can be several meV off.", "Another structure of this formula, one from Alexandria in space group P4/mmm too but with its atoms arranged differently, lies 64 meV per atom below the crystal.", "Spins are parallel out to 3.65 Å, and opposed in half of the Ti–Ti pairs at 4.09 Å and in half at 5.48 Å. The spins form alternating (100) layers, 4.1 Å apart. DFT often gives a metal weak moments that the real one lacks, so this one's may not be real.", "This is the lowest state found from seven collinear starts. The list's distances and energies, per Ti, are from rougher runs with fewer k-points, on the structure relaxed from parallel spins. With the two compared states relaxed and with the full k-points, this state lies 9.0 meV per Ti below parallel spins. The list leaves out further states, from +0.8 up."]}}